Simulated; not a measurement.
{"material": "amorphous Hf₇₅Sc₂₀Si₅ oxynitride with 50% N", "nominal_atomic_percent": {"Hf": 29.76, "N": 30.16, "O": 30.16, "Sc": 7.94, "Si": 1.98}, "how_its_cells_were_made": "The learned potential PET-MAD-S 1.6 cooled 6 melts of about 99 atoms (starting temperature 4300 to 4500 K) at 95 to 300 K/ps, with its pressure corrected to DFT's, to 45% of their starting temperature, and then to 300 K in a few ps. VASP, in r²SCAN+rVV10 without spin, then relaxed each glass's atoms and volume at 0 K. Springs kept the hot anions from pairing. So fast a quench leaves more disorder than a real glass has, and the composition may really crystallise or unmix.", "cell": "Number 5 of 6. One cell's values scatter about the glass's.", "atoms_in_the_cell": {"Hf": 29, "N": 29, "O": 29, "Sc": 7, "Si": 2}, "structure": {"method": "A learned potential's quench, last relaxed in r²SCAN+rVV10 by our DFT code.", "cubic_cell_side_angstrom": 10.692, "positions_angstrom": {"Hf": [[10.61, 1.93, 2.43], [3.84, 7.44, 5.63], [8.62, 9.82, 0.83], [1.36, 4.93, 0.26], [4.47, 10.5, 5.49], [4.62, 2.03, 3.39], [4.98, 10.1, 0.66], [8.03, 6.44, 5.4], [1.06, 9.42, 7.24], [10.15, 9.37, 4.15], [4.2, 9.71, 8.43], [3.36, 6.51, 9.18], [5.21, 4.7, 6.25], [8.85, 4.32, 0.15], [6.28, 5.17, 3.11], [2.45, 1.71, 8.21], [8.66, 9.26, 7.19], [6.08, 7.25, 8.09], [0.67, 6.21, 7.08], [10.67, 1.87, 10.17], [3.66, 7.46, 2.38], [2.26, 10.25, 2.97], [9.0, 6.73, 2.24], [9.59, 7.23, 9.59], [2.27, 3.25, 5.37], [1.08, 6.49, 3.74], [1.53, 9.74, 10.42], [6.2, 7.1, 0.59], [8.29, 4.19, 7.49]], "N": [[3.78, 2.95, 7.11], [10.32, 8.02, 7.8], [10.64, 3.46, 0.87], [1.42, 0.7, 1.09], [9.33, 1.06, 0.81], [2.11, 2.68, 10.05], [9.22, 2.76, 8.96], [4.03, 6.11, 7.32], [5.04, 8.74, 6.78], [7.64, 5.4, 1.5], [5.55, 8.64, 1.94], [10.23, 10.21, 6.12], [5.64, 5.92, 9.64], [6.51, 3.05, 6.79], [3.41, 0.33, 9.86], [0.71, 0.31, 8.79], [4.05, 1.29, 1.57], [7.67, 4.56, 4.62], [4.93, 5.94, 1.72], [6.85, 0.17, 0.38], [1.31, 5.04, 5.43], [5.08, 8.47, 9.82], [9.56, 5.42, 6.46], [8.58, 9.5, 2.8], [6.9, 5.76, 7.03], [1.22, 5.92, 9.08], [1.19, 8.56, 3.32], [3.91, 9.09, 4.13], [5.96, 0.74, 4.29]], "O": [[4.17, 3.72, 4.51], [3.08, 6.49, 4.0], [8.83, 2.25, 3.3], [8.66, 5.43, 9.18], [9.84, 7.34, 4.43], [8.2, 7.78, 0.51], [1.82, 7.77, 6.18], [0.48, 0.35, 3.57], [1.12, 2.33, 6.83], [2.91, 9.09, 1.23], [7.69, 8.6, 5.6], [6.22, 3.12, 2.78], [2.44, 8.56, 8.9], [3.1, 1.08, 4.44], [9.1, 2.7, 6.04], [0.93, 2.94, 3.87], [7.84, 8.09, 8.67], [10.15, 6.06, 0.53], [1.92, 6.23, 1.77], [8.29, 0.31, 8.05], [5.4, 6.22, 4.86], [10.23, 5.31, 3.08], [7.35, 7.05, 3.44], [5.28, 0.65, 7.54], [5.56, 2.6, 9.25], [10.39, 8.93, 10.63], [2.84, 10.58, 6.97], [7.26, 3.04, 0.31], [3.34, 4.95, 10.44]], "Sc": [[7.41, 2.51, 4.87], [6.71, 9.06, 3.63], [10.02, 4.11, 4.76], [7.43, 1.54, 9.5], [7.47, 1.74, 1.8], [9.97, 1.38, 7.24], [5.23, 4.25, 10.63]], "Si": [[5.27, 2.3, 7.65], [2.83, 1.46, 0.37]]}}, "density": {"method": "The volume that VASP's r²SCAN+rVV10 gave after the learned potential's quench.", "known_error": "It was 4% from the measured density (root mean square) in 45 oxide glasses and dense films.", "g_per_cm3": 8.72}, "thermal_conductivity": {"method": "Calculated by the harmonic theory of Allen and Feldman, in r²SCAN+rVV10 without spin, by our plane-wave PAW DFT code. That relaxed the cell's atoms again at its volume, to 0.003 eV/Å, and found its force constants by perturbation theory, at 500 eV and Γ. They were interpolated to 4×4×4 wavevectors, with the long-ranged forces of the Born charges. A mode's diffusivity sums its couplings to the others by the heat flux, and we gave that sum's delta function a Gaussian's standard deviation of 1.2 meV, which is four spacings of the lower half of the modes. The modes have Bose–Einstein statistics, and the structure is frozen at every temperature. Anharmonicity, the long free paths of sound waves, any electrons' heat and a film's interfaces are left out.", "known_error": "It usually reads low, and it failed its check on films. For about 55 bulk oxide glasses at room temperature, it gave a median 0.8 of the measured value, and 0.65 to 1.1 for eight in ten. About a quarter of those were measured as diffusivities, which we multiplied by our own heat capacities. For 19 oxide and nitride films the median was 0.8 too, but that range was 0.5 to 1.6, and it predicted the changes between one laboratory's films no better than assuming none. In–Zn and In–Ga–Zn oxides read 0.45 to 0.75, and no oxide of Hf or Zr could be checked. Other temperatures are nearly unchecked, and the cold values can be much lower still, as Si₃N₄'s was at 100 K.", "at_300_k_w_per_m_k": 0.791, "along_x_y_and_z_at_300_k_w_per_m_k": [0.783, 0.775, 0.816], "by_temperature_w_per_m_k": {"100 K": 0.385, "150 K": 0.532, "200 K": 0.646, "250 K": 0.73, "300 K": 0.791, "400 K": 0.868, "500 K": 0.911, "600 K": 0.937}}, "dielectric_response": {"method": "Perturbation theory in r²SCAN+rVV10 by our DFT code, on a shifted 2×2×2 mesh, with the ions' part from the harmonic modes at Γ. One soft mode can dominate that part in a cell.", "known_error": "These weren't themselves checked against measurements. In 356 oxide cells both constants were a median 2% above those of a method in VASP, whose static constant erred by about 25% against measured oxides. That one was 1.6 to 1.8 times too high for five of nine films with much La or Zr, and only 0.4 to 0.6 of the four highest measured constants, those of Nb₂O₅, SrTa₂O₆, LaLuO₃ and a bismuth borate.", "electronic_dielectric_constant": 5.89, "static_dielectric_constant": 24.3, "mean_born_charges_e": {"Hf": 4.78, "N": -3.23, "O": -2.71, "Sc": 3.88, "Si": 3.18}}, "notes_on_the_results": {"remarks": ["1 of the 6 melts showed Bragg peaks at first, and ended amorphous only when cooled again, faster."]}, "run_times": ["r²SCAN+rVV10 relaxation, perturbation theory with a field and Allen–Feldman sums in our DFT code (96 atoms): 745 s on 16 vCPUs (AMD EPYC)."]}